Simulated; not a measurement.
{"formula": "Zr4PtZn", "space_group": "I422", "property": "relaxed structure and formation energy", "method": {"name": "r²SCAN", "program": "dft", "known_error": "On alloys and other crystals with few anions or none in our tests, it missed measured formation enthalpies by 0.05 eV per atom and volumes by 1.5% on average. Its competing phases and elements may have used any of our builds. Put on one zero, their energies agreed within 0.13 meV per atom in nine of ten, but about one magnetic run in fifty ended in another state."}, "notes": ["A learned potential took the relaxation's first steps, and DFT finished it. No distortion of lower symmetry was looked for, except any that an order of spins or orbitals brings, so the crystal may be unstable against one.", "The values with spin–orbit coupling rest on a further run, with no atom moved. All the others leave it out.", "The hull is built from a list of measured and predicted phases of these elements, in the same method. Most of those were relaxed by a learned potential and then loosely by DFT, which in a few left the potential's cell as it was.", "In our tests the cohesive energies of 22 transition metals missed by 0.4 eV per atom on average, and a compound carries its elements' errors in proportion.", "The states at the Fermi level are averaged over about 0.1 eV.", "The formation energy is relative to ω-Zr (lower in r²SCAN than its usual form), fcc Pt and hcp Zn.", "Our list of phases has no other structure of this formula, so none was compared."], "structure": {"cell": {"a": 6.737, "c": 5.317}, "sites": [["Zr", "8j", 0.1574, 0.6574, 0.25], ["Pt", "2a", 0, 0, 0], ["Zn", "2b", 0, 0, 0.5]], "relaxed_in": "r²SCAN", "before_relaxation": {"source": "a calculated one, made by putting other elements into a structure from the Materials Project or the Crystallography Open Database and relaxing it with the learned potential PET-OMat", "space_group": "I422", "cell": {"a": 6.751, "c": 5.319}, "sites": [["Zr", "8j", 0.1568, 0.6568, 0.25], ["Pt", "2a", 0, 0, 0], ["Zn", "2b", 0, 0, 0.5]]}}, "values": {"formation_energy_eV_per_atom": -0.505, "energy_above_hull_meV_per_atom": 22, "cohesive_energy_eV_per_atom": 5.49, "band_gap_eV": 0.0, "states_at_fermi_level_per_eV_per_atom": 0.87, "unenhanced_sommerfeld_coefficient_mJ_per_K2_per_mol_of_atoms": 2.05, "density_g_per_cm3": 8.61, "volume_Å3_per_atom": 20.11, "magnetic_order": "none", "formation_energy_with_spin_orbit_eV_per_atom": -0.507, "band_gap_with_spin_orbit_eV": 0.0, "states_at_fermi_level_with_spin_orbit_per_eV_per_atom": 0.97, "dimensions_of_bonding": 3, "is_polar": false, "nearest_neighbours_Å": {"Pt–Zn": 2.66, "Zr–Pt": 2.87}, "neighbours": {"Zr": "2 Pt at 2.87 Å, 2 Zn at 2.87 Å and 11 Zr at 3.00 to 3.59 Å", "Pt": "2 Zn at 2.66 Å and 8 Zr at 2.87 Å", "Zn": "2 Pt at 2.66 Å and 8 Zr at 2.87 Å"}, "lowest_mixture_of_other_formulas": [{"formula": "Zr3Pt", "space_group": "I-42m", "share_of_atoms": 0.667, "formation_energy_eV_per_atom": -0.63, "structure_is_from": "our own calculations"}, {"formula": "ZrZn", "space_group": "Pm-3m", "share_of_atoms": 0.333, "formation_energy_eV_per_atom": -0.322, "structure_is_from": "the Materials Project"}], "energy_above_that_mixture_meV_per_atom": 22}, "notes_on_the_results": {"notes": ["The relaxed crystal is itself among the listed phases, one from Alexandria.", "No lower state came from starting with parallel or opposed spins."]}, "run_times": {"relaxation_and_ground_state": ["The learned potential PET-MAD, first guess at the structure, which DFT may not use (6 atoms): 9 s on 4 vCPUs (Intel Xeon).", "r²SCAN single point, 16 runs: from 7 s (6 atoms, 256 k-points, light settings) to 37 s (12 atoms, 128 k-points, spin-polarised, light settings) on 4 vCPUs (AMD EPYC), summing to 5.2 min.", "r²SCAN relaxation (6 atoms, 7×7×7 k-mesh, 6 steps): 24 s on 4 vCPUs (AMD EPYC).", "r²SCAN relaxation (6 atoms, 720 k-points, 4 steps): 7 s on 16 vCPUs (AMD EPYC).", "r²SCAN single point with band energies (6 atoms, 360 k-points, bands at 216 k-points): 23 s on 4 vCPUs (AMD EPYC).", "r²SCAN single point with density of states (6 atoms, 6×6×6 k-mesh, 12×12×12 k-mesh for the density of states): 18 s on 4 vCPUs (AMD EPYC).", "r²SCAN+SOC single point with density of states (6 atoms, 6×6×6 k-mesh, 12×12×12 k-mesh for the density of states): 20 s on 16 vCPUs (AMD EPYC).", "Together these used 33 vCPU-minutes."]}}